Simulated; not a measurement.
{"formula": "Ba2Zr7O16", "space_group": "R-3", "property": "point defect", "of": {"defect": "Al on Zr's site", "site": ["Zr", "18f", 0.0021, 0.3689, 0.8837]}, "method": {"name": "HSE06 supercell at one k-point, with the atoms held where r²SCAN left them after a search in PBEsol, and corrected for its size", "program": "VASP 6.6.1, with our DFT code for the band gap and the permittivities, and pydefect 0.10.1 for the correction"}, "notes": ["Charges from +1 to −1 were calculated, in a supercell of 75 atoms whose images lie 9.8 Å apart. There, at one mean-value k-point, away from Γ, VASP relaxed twelve defect structures with PBEsol, and then, with r²SCAN, the best at each charge that the defect held. A relaxation stops, often at its first step in the second functional, once it is predicted to gain under 4 meV more in the first or 8 meV in the second, and that gain is counted. One that runs out of steps may have up to 50 meV left. The size correction (after Kumagai and Oba) uses a static permittivity of 21 to 24 by axis. Of two sites it is on the one that is lowest at a charge of −1, by 0.47 eV in PBEsol. Its other charges were started only there, and on another site its levels may differ.", "Each charge's spin was chosen at a k-point that splits degenerate levels, and in PBEsol unless another came close there, so a higher one may be the true one. Only the nearest neighbours are listed, so longer bonds may be left out.", "The remaining notes are on the crystal's structure and ground state.", "The gap in r²SCAN is typically 20 to 30% too narrow, by our tests."], "caution": "Some of these results are doubtful; see the notes after them.", "values": {"host_band_gap_eV": 5.42, "stable_charges": null, "transition_levels": [{"charges": "+1/0", "above_valence_band_eV": null, "below_conduction_band_eV": null}, {"charges": "0/-1", "above_valence_band_eV": 1.01, "below_conduction_band_eV": 4.41}]}, "structure": {"cell": {"a": 6.479, "c": 27.197}, "sites": [["Ba", "6c", 0, 0, 0.3337], ["Zr", "3a", 0, 0, 0], ["Zr", "18f", 0.0021, 0.3689, 0.8837], ["O", "6c", 0, 0, 0.2342], ["O", "6c", 0, 0, 0.4315], ["O", "18f", 0.0054, 0.2693, 0.9551], ["O", "18f", 0.0132, 0.2889, 0.1374]], "relaxed_in": "r²SCAN", "starting_structure": "a calculated one from the Materials Project"}, "ground_state": {"method": "r²SCAN", "program": "our DFT code", "energy_above_hull_meV_per_atom": 34, "magnetic_order": "none"}, "notes_on_the_results": {"notes": ["VASP then ran HSE06 on three of the defect's structures and on the perfect cell, with the atoms held. Those are the states that were stable in r²SCAN or might become so, and the hybrid hasn't tested any other charge. The valence-band top is the perfect cell's highest level, moved by r²SCAN's step from its k-point to the true top, and the gap of 5.4 eV is HSE06's by our DFT code.", "The study in r²SCAN has these doubts. At a charge of +1, but for the move of the valence-band top to HSE06's, holes are bound hardly more deeply than in the perfect crystal, if at all, and may lie on the host. So that charge isn't counted. Whether a charge more positive than 0 is stable isn't known, since that turns on an energy that this method can't give. The hybrid ran only on its structures, so a level beside a charge of +1 isn't settled here either.", "As the Fermi level rises through the gap, the defect's charge seems to go from +1 to 0, then −1. (+1/0) isn't settled, and came out 0.63 eV above the valence-band top and 4.80 eV below the conduction-band bottom. (0/−1) lies 1.01 eV above the valence-band top and 4.41 eV below the conduction-band bottom.", "Counting from the valence-band top, the study from r²SCAN's energies, in the same gap, has (+1/0) at 0.86 eV; (0/−1) at 1.10 eV. Not all of that study's levels are settled.", "At a charge of −1, it has 6 O at 1.88 to 2.08 Å, where Zr had 7 O at 2.05 to 2.34 Å (of which 1 O is now 3.17 Å away), and lies 0.3 Å off the site. At a charge of 0, with one unpaired electron and 87% of the atoms' spin on two O, it has 6 O at 1.89 to 2.05 Å, where Zr had 7 O at 2.05 to 2.34 Å (of which 1 O is now 3.13 Å away), and lies 0.3 Å off the site, and one O atom has moved 0.8 Å towards the defect's site. At a charge of +1, with two unpaired electrons and 81% of the atoms' spin on three O, it has 6 O at 1.90 to 2.05 Å, where Zr had 7 O at 2.05 to 2.34 Å (of which 1 O is now 3.09 Å away), and lies 0.4 Å off the site, and one O atom has moved 0.8 Å towards the defect's site.", "At a charge of +1, HSE06 leaves a force of 1.4 eV/Å, net of any in the perfect cell, on an atom, so that state might gain up to some tenths of an eV by relaxing.", "HSE06 often makes so wide a gap too narrow, by a few tenths of an eV or, in the widest, by over 2 eV, so levels may lie further from one edge or both than is given, and one just inside the true gap may be missed."], "on_the_method": {"known_error": "Only two deep acceptors' levels were checked, which were 0.06 and 0.13 eV deeper than measured."}}, "run_times": {"this_property": ["Our DFT code, r²SCAN single point (25 atoms, 32 k-points): 13 s on 4 vCPUs (Intel Xeon Platinum 8259CL).", "Our DFT code, HSE06 single point with band energies (25 atoms, 25 k-points, bands at 4 k-points): 82 s on 16 vCPUs (AMD EPYC).", "Our DFT code, r²SCAN single point with band energies (25 atoms, 81 k-points, bands at 4 k-points): 16 s on 4 vCPUs (AMD EPYC).", "Our DFT code, r²SCAN DFPT Γ-point phonons, permittivity and Born charges with their ground state (25 atoms, 32 k-points, further k-points of its own for the field's response): 55 s on 16 vCPUs (Intel Xeon).", "pydefect, finite-size charge corrections, 13 runs: 2 to 3 s each on 4 vCPUs, summing to 29 s.", "Its runs, timed or not, include those on the perfect crystal, and the semilocal search for the defect's structures."]}}